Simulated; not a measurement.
{"formula": "Tl2Ag2ThTe4", "space_group": "C2/m", "property": "band gap", "method": {"name": "HSE06, without phonons or spin–orbit coupling, but for the values that name the coupling", "program": "dft", "known_error": "In our tests on 80 compounds of Cu or Ag, HSE06 missed the measured gap by 0.35 eV on average, and was usually too narrow."}, "notes": ["The change that spin–orbit coupling makes to the gap is from HSE06 made self-consistent with it."], "structure": {"cell": {"a": 16.079, "b": 4.492, "c": 8.415, "beta": 111.1}, "sites": [["Tl", "4i", 0.1339, 0, 0.5752], ["Ag", "4i", 0.3124, 0, 0.0028], ["Th", "2a", 0, 0, 0], ["Te", "4i", 0.2053, 0, 0.2181], ["Te", "4i", 0.4861, 0, 0.2494]], "relaxed_in": "r²SCAN+rVV10", "starting_structure": "a calculated one from the Alexandria database"}, "values": {"band_gap_eV": 1.39, "gap_type": "direct", "valence_top_at": "Γ", "conduction_bottom_at": "Γ", "least_direct_gap_eV": 1.39, "band_gap_with_spin_orbit_eV": 1.28, "least_direct_gap_with_spin_orbit_eV": 1.28}, "ground_state": {"method": "r²SCAN+rVV10", "program": "dft", "energy_above_hull_meV_per_atom": 12, "band_gap_eV": 1.15, "band_gap_with_spin_orbit_eV": 1.08, "magnetic_order": "none"}, "notes_on_the_results": {"notes": ["The remaining notes are on the crystal's structure and ground state.", "The crystal lies 12 meV per atom above another structure of this formula, one from our own calculations in space group C2/m too but with its atoms arranged differently."]}, "run_times": {"this_property": ["HSE06 single point with band energies (9 atoms, 72 k-points, bands at 5 k-points): 57 s on 16 vCPUs (Intel Xeon).", "HSE06 single point (9 atoms, 16 k-points): 11 s on 16 vCPUs (Intel Xeon).", "HSE06+SOC single point (9 atoms, 16 k-points): 2.4 min on 16 vCPUs (Intel Xeon).", "Together these used 57 vCPU-minutes."]}}